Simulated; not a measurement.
{"formula": "CuBr", "space_group": "P6_3/mmc", "property": "electric field gradients and quadrupole couplings", "method": {"name": "r²SCAN", "program": "dft", "known_error": "In our tests on 74 crystals, 83 quadrupole couplings of various elements lay typically 10% from the measured ones, and within 25% four times in five, though small ones can be far off."}, "notes": ["The gradients are for atoms at rest. Vzz is the tensor's principal value of largest size. A coupling is the size of eQVzz/h, for the isotope's tabulated quadrupole moment Q (Stone, IAEA, INDC(NDS)-0833, 2021).", "The remaining notes are on the crystal's structure and ground state.", "Another structure of this formula, one from Alexandria in space group I4/m, lies 85 meV per atom below the crystal.", "r²SCAN binds monovalent Cu in halides too weakly against divalent Cu and the metal, by 0.3 to 0.5 eV for each Cu atom in our tests against measurement. So it makes the real CuCl, CuBr and CuI unstable, and halides with less Cu too stable.", "r²SCAN puts Cu's and Ag's filled d levels too high, so such a compound's gap is typically 1 to 2 eV too narrow, and can close."], "caution": "The crystal's structure or ground state is in some doubt; see the notes after the results.", "values": {"sites": {"Cu": {"Vzz_1e21_V_per_m2": 8.46, "asymmetry": 0.0, "Vzz_axis": "along c", "isotope": "63Cu", "quadrupole_coupling_size_MHz": 45.0, "highest_NQR_line_MHz": 22.5}, "Br": {"Vzz_1e21_V_per_m2": -26.2, "asymmetry": 0.0, "isotope": "79Br", "quadrupole_coupling_size_MHz": 195, "highest_NQR_line_MHz": 97.7}}}, "structure": {"cell": {"a": 4.109, "c": 6.091}, "sites": [["Cu", "2b", 0, 0, 0.25], ["Br", "2c", "1/3", "2/3", 0.25]], "relaxed_in": "r²SCAN", "starting_structure": "a calculated one from the Materials Project"}, "ground_state": {"method": "r²SCAN", "program": "dft", "energy_above_hull_meV_per_atom": 91, "magnetic_order": "none"}, "notes_on_the_results": {"notes": ["By Löwdin's projections, Cu's d orbitals hold 9.88 electrons, and dxy + dx²−y² − (dxz + dyz)/2 − dz² is +0.01, with z along the axis of Vzz. These counts move charge from anions to cations, so they compare only between sites with like neighbours, and to about 0.03 electron. A positive imbalance makes Vzz more positive, but uneven p orbitals, which aren't counted, often outweigh it.", "The remaining notes are on the crystal's structure and ground state.", "Another structure of this formula, a measured one (COD 9013929) in space group F-43m, lies 43 meV per atom below the crystal."]}, "run_times": {"this_property": ["r²SCAN single point with electric field gradients (4 atoms, 486 k-points): 5 s on 4 vCPUs (AMD EPYC).", "r²SCAN single point (4 atoms, 486 k-points): 4 s on 4 vCPUs (AMD EPYC).", "Together these used 36 vCPU-seconds."]}}